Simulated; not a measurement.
{"what": "Modifying a surface, as before an etch: added HCl, on α-quartz SiO₂(0001) with 9.7 geminal silanols per nm²", "coverage": "2 HCl molecules in the cell, which is 1.4 per nm², or 2/7 for each (1×1) cell of the unreconstructed face", "series": "The coverage changes, through 1, 2, 4, 6 and 8 in the cell.", "method": "Plane-wave PAW DFT in our DFT code, with a smooth cutoff centred on 570 eV, a Γ-centred 2×2 mesh, a dipole correction, and Gaussian smearing of 0.02 eV, extrapolated to zero. Slabs and gases were relaxed in r²SCAN+rVV10. RPBE, rev-vdW-DF2 and HSE06 are single points on the r²SCAN+rVV10 structures and lattice, and of those only rev-vdW-DF2 has dispersion. The cell keeps the untreated lattice, so a modified layer can be strained. Energies have no zero-point, thermal or spin–orbit terms, and none is a barrier. Each slab's energy had a search for lower electronic states, spin-polarised ones included (a lighter one in HSE06). Each gas is the lowest of a few shapes, in each functional's own lowest spin, which needn't be the measured ground state.", "starting_surface": "H₂₈O₈₄Si₃₅, over 143.6 Å². The slab was cut from the bulk crystal, with five planes of Si. Its lowest layers are held at the bulk's places, and their cut bonds are capped with OH. Its top was annealed with the learned potential PET-MAD-S 1.6, and r²SCAN+rVV10 then chose among several forms.", "search": "Basin hopping with short anneals, on the learned potentials PET-MAD-XS and PET-MAD-S (1.6), which have no spin, tried 3,505 structures, with the added atoms on the surface, in its bonds and beneath it. The lowest structures with other added elements were also tried here, first on a learned potential. The surface's own atoms could move, but none was added or lost. A structure didn't count if a molecule had come off (but for a hydride that hydrogen bonds hold), if two like added atoms had bonded, if one lay among the held atoms, or if it stood over 6 Å above the starting top. DFT calculated 16 of them and relaxed 13, with PET-MAD-S choosing the optimiser's steps. The lowest in this cell needn't be the real surface's form, nor one that it can reach.", "known_errors": "This surface's values haven't been checked against measurements. On elemental metals, r²SCAN+rVV10 overbound 14 measured adatoms by a mean 12% of their bonds (0.41 eV), and RPBE erred by 5%. Against nine measured enthalpies of reactions among main-group gases, the bare electronic energies were off by a mean 2% (0.16 eV) in r²SCAN+rVV10, 8% in RPBE, 5% in rev-vdW-DF2 and 2% in HSE06. Against four of tungsten's fluorides, which also lack spin–orbit coupling, r²SCAN+rVV10 overbound by a mean 7% (0.9 eV). Removal energies haven't been checked against measurements, and aren't etch rates. They can jump by several eV between coverages, with how well the hole heals. Of about 1,600 whose remaining atoms another calculation also reached, a fifth were over 10% lower with the rest in its lowest known form. RPBE's removal energies can be far below the others'. In one test each on Si, TiN and HfO₂, relaxing the slabs in RPBE at its own volume raised them by 1, 5 and 19% (up to 0.65 eV), which closed under a fifth of that difference. A second search, twice as hard and from another seed, ended over 0.05 eV a cell above or below the first in 3 of 78 plain overlayers, and in 33 of 76 rebuilt layers. Those 33 differed by a median 3% of the mean reaction energy (0.04 eV), and four by over 10%. On the same structures and one k-point, VASP differed from our DFT code by a mean 0.7% in both 173 reaction energies (0.01 eV) and 100 removal energies (0.03 eV).", "lowest_structure_in_r²SCAN+rVV10": "The added atoms lie on the surface, and break none of its back bonds. Still whole: 2 of the 2 HCl.", "reaction_energies_eV (negative is downhill)": [{"reaction": "HCl(g) → HCl(surface, split or whole)", "mean_from_the_starting_surface": {"r²SCAN+rVV10": -0.32, "RPBE": -0.01, "rev-vdW-DF2": -0.29, "HSE06": -0.17}, "methods_on_its_sign": "too near zero to tell", "mean_from_1_to_2_in_the_cell": {"r²SCAN+rVV10": -0.32, "RPBE": -0.01, "rev-vdW-DF2": -0.3, "HSE06": -0.17}}], "taking_off_an_atom": {"about": "The energy to take one atom of the surface into the gas, alone or with ligands from within 5 Å. PET-MAD-S ranked up to 12 unlike atoms that have enough within that reach, mostly with only their own and the nearest others, and DFT relaxed what the easiest of those left behind. That had no further search, so each value is an upper bound on its reaction's energy in this cell. A lone atom was taken from a modified site. Bonds and moves are net changes, since a like atom can drop into the hole. Only these products were tried.", "from_this_surface": [{"leaves_as": "H₂O(g)", "its_unpaired_electrons_in_r²SCAN+rVV10": 0, "energy_eV": {"r²SCAN+rVV10": 0.85, "RPBE": 0.53, "rev-vdW-DF2": 0.83, "HSE06": 0.72}, "methods_on_the_sign": "they agree", "bonds_cut": {"Si–O": 1, "Cl–H": 1}, "net_bonds_gained_by_the_rest": {"Si–Cl": 1}, "its_ligands": "It had 1 of its 2 ligands, and took 1 from other atoms.", "atoms_tried": 12, "largest_move_of_the_rest_Å": 3.46}]}, "the_modified_layer": {"about": "All in r²SCAN+rVV10, as means over each group. For the surface's own atoms, two numbers are the values before and after the modification. Bonds are judged by distance. A back bond joins two of the starting surface's atoms, other than H and terminal groups, and counts as broken once it's 25% longer or another atom has gone into it. ICOHP (more negative for a stronger covalent bond, and not a bond energy) and the bond order ICOBI come from our DFT code's own, still provisional projection, and compare only between bonds of the same elements. Bader's charges are left out where their basins are in doubt. Löwdin's depend on the projection, and show only trends.", "added_atoms": [{"atoms": "2 Cl, bonded to 1 H", "height_over_those_Å": 1.04, "Bader_charge_e": -0.44, "Löwdin_charge_e": -0.23, "Cl–H": {"length_Å": 1.333, "ICOHP_eV": -7.38, "ICOBI": 0.79}}, {"atoms": "2 H, bonded to 1 Cl", "height_over_those_Å": -1.04, "Bader_charge_e": 0.42, "Löwdin_charge_e": 0.27, "H–Cl": {"length_Å": 1.333, "ICOHP_eV": -7.38, "ICOBI": 0.79}}], "lowest_and_highest_added_atom_over_the_starting_top_Å": [1.18, 2.27], "mean_distance_to_the_nearest_like_added_atom_Å": {"Cl": 5.23, "H": 5.06}, "broken_back_bonds_in_the_cell": 0, "held_by_hydrogen_bonds_alone": {"HCl": 2}}, "levels_eV": {"about": "The edges are the highest filled and lowest empty levels on the mesh, from the vacuum over the top face. The whole slab's are often states of its untreated back. They are a thin slab's, which may be surface states, and aren't the bulk's ionisation energy or electron affinity.", "edges": {"r²SCAN+rVV10": {"before": {"whole_slab": [-8.36, -1.91]}, "after": {"whole_slab": [-8.47, -2.14]}}, "HSE06": {"before": {"whole_slab": [-9.29, -1.64]}, "after": {"whole_slab": [-9.17, -1.87]}}}, "rise_of_the_vacuum_level_over_the_held_atoms'_potential": {"r²SCAN+rVV10": 0.26, "RPBE": 0.26, "rev-vdW-DF2": 0.24, "HSE06": 0.25}}, "other_structures": {"others_that_r²SCAN+rVV10_relaxed_to_within_0.01_to_0.2_eV_a_cell": 6, "some_with_other_sites_or_bonds (which needn't be the next lowest)": [{"r²SCAN+rVV10_energy_above_this_one_eV_a_cell": 0.15, "added_atoms": "1 Cl bonded to 1 H; 1 Cl bonded to 1 Si; 1 H bonded to 1 Cl; 1 H bonded to 1 O. Broken bonds of the surface's own: 0."}]}, "structure": {"about": "Relaxed in r²SCAN+rVV10, in Cartesian Å, and without its 79 deepest atoms.", "cell": [[12.878, 0.0, 0.0], [-6.439, 11.153, 0.0], [0.0, 0.0, 29.0]], "added": ["Cl 2.61 7.34 13.56", "Cl 3.63 2.21 13.47", "H 1.84 7.50 12.48", "H 2.81 2.53 12.47"], "others": ["H 4.07 7.90 12.13", "H 5.00 3.08 12.11", "O 4.62 8.24 11.40", "O 5.52 3.46 11.38", "H 8.91 1.56 11.33", "O 9.86 1.77 11.31", "H -1.29 9.66 11.30", "H 7.95 6.34 11.29", "O 8.91 6.55 11.28", "H -0.44 4.78 11.24", "O -0.34 9.86 11.23", "H 5.73 5.10 11.23", "H 4.78 9.91 11.22", "H -5.93 11.08 11.21", "O 1.46 0.17 11.21", "O 0.50 5.04 11.19", "H -3.66 8.33 11.18", "H 10.17 3.54 11.17", "H 6.52 0.33 11.17", "O 1.93 2.76 11.09", "O 1.05 7.57 11.08", "O 6.08 6.00 11.04", "H 0.68 6.65 11.04", "H 1.59 1.84 11.03", "O 5.13 10.81 11.01", "O 6.96 1.20 11.00", "O -3.26 9.20 10.99", "O -2.30 4.41 10.96", "Si 5.33 7.24 10.34", "Si 6.25 2.47 10.31", "Si 10.77 0.87 10.30", "Si 0.54 8.87 10.27", "Si 1.44 4.07 10.27", "Si -3.05 5.67 10.26", "Si -4.00 10.44 10.25", "O 2.76 4.89 9.83", "O 3.69 0.21 9.81", "O 1.86 9.68 9.80", "O -1.80 6.58 9.78", "O -0.88 1.79 9.76", "O 7.49 3.33 9.72", "O 6.55 8.10 9.71", "O 4.29 6.86 9.15", "O 5.23 2.15 9.08", "O 9.84 0.46 9.04", "O 8.94 5.32 8.95", "O -0.33 8.53 8.95", "O 0.61 3.72 8.92", "O -4.85 10.06 8.92", "Si 3.25 5.78 8.57", "Si 4.18 1.06 8.52", "Si 2.33 10.54 8.51", "Si -1.37 7.40 8.46", "Si -0.45 2.61 8.44", "Si 7.88 4.22 8.44", "Si 6.94 8.98 8.42", "O 1.96 6.47 7.87", "O 7.49 0.09 7.84", "O 2.89 1.73 7.83", "O 6.56 4.91 7.83", "O 5.63 9.68 7.82", "O -2.67 8.07 7.80", "O -1.75 3.29 7.79", "O 3.98 4.88 7.43", "O 4.91 0.12 7.41", "O 3.04 9.62 7.38", "O -0.63 6.46 7.37", "O 0.28 1.66 7.35"]}, "beyond_DFT": {"method": "The RPA is exact exchange and the random-phase approximation's correlation on PBEsol's orbitals, in our DFT code, as single points without spin on the r²SCAN+rVV10 structures, and rSE adds renormalised single excitations. The slabs have one shifted k-point, or 2×2 where that needed a large correction, and 10 Å or more of vacuum, and the response a cutoff of 200 eV, with our DFT code's own corrections for the mesh and that cutoff. A 2×2 mesh moved three such energies by at most 2%, and six with large corrections by 1 to 22% (about 0.02 eV at most). 400 eV moved three on Si(100) by about 1%. These values haven't been checked against measurements.", "k_mesh": "1×1", "reaction": "HCl(g) → HCl(surface, split or whole)", "mean_from_the_starting_surface_eV": {"RPA": -0.12, "RPA+rSE": -0.21}}, "run_times": ["r²SCAN+rVV10 relaxation of the starting surface in our DFT code, with other functionals' single points (147 atoms): 411 s on 16 vCPUs (AMD EPYC).", "r²SCAN+rVV10 relaxations of a gas in our DFT code, with other functionals' single points, 2 runs (2 to 3 atoms): 291 to 800 s each on 8 vCPUs (AMD EPYC).", "relaxations with the treatment undone, on the learned potential PET-MAD-S (1.6): 85 s on 16 vCPUs (AMD EPYC).", "HSE06 single points in our DFT code, from r²SCAN+rVV10's states, 2 runs (147 to 151 atoms): 38 to 64 s each on one H200.", "basin hopping on the learned potentials PET-MAD-XS and PET-MAD-S (1.6), 2 runs (151 atoms): 1,429 to 1,764 s each on 16 vCPUs (AMD EPYC, Intel Xeon).", "r²SCAN+rVV10 relaxations of a coverage's candidates in our DFT code, with other functionals' single points (151 atoms): 2,523 s on 16 vCPUs (AMD EPYC).", "relaxations with a learned potential, and not DFT (151 atoms): 2 s on one shared H100.", "r²SCAN+rVV10 relaxations of the surfaces that products leave behind, in our DFT code, with other functionals' single points (148 atoms): 889 s on 16 vCPUs (AMD EPYC).", "the RPA on PBEsol's orbitals, in our DFT code, 2 runs (147 to 151 atoms): 59 to 65 s each on one H200.", "the RPA on PBEsol's orbitals, in our DFT code (2 atoms): 12 s on one H100."]}